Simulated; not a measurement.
{"material": "monolayer arsenene on Ir(110)", "family": "contacts to monolayer semiconductors", "design": {"channel": "arsenene", "contact": "Ir", "face": "(110)"}, "system": "monolayer arsenene on Ir(110)", "channel": "arsenene", "contact": "Ir", "contact_structure": "fcc", "contact_face": "(110)", "method": "One unstrained sheet on a slab of the contact, relaxed in r²SCAN+rVV10 by our DFT code, with 0.1 eV of Gaussian smearing, from a structure that the learned potential PET-MAD had chosen and relaxed. The Fermi level and the electrostatic potential are from r²SCAN+rVV10 single points in our DFT code. The work of separation is from r²SCAN+rVV10 single points on the whole and its two parts, in our DFT code. The free sheet's HSE06 band edges, from our DFT code, with corrections for spin–orbit coupling and the k-mesh from r²SCAN+rVV10 in VASP 6.6.1 (our patched build), are placed by the electrostatic potential at the sheet's innermost atoms. The values are the cells' weighted mean. The sheet can shift the work function even of this contact's underside, so that is taken from a single point on each bare slab, with the contact's atoms left in place, in r²SCAN+rVV10 in our DFT code. The change in the vacuum level is counted from that bare underside too, so it includes any change that the sheet makes by moving the contact's top atoms.", "check_against_measurements": {"summary": "Against published spectra of 18 monolayers on clean conductors (such as those of Bruix et al.), hole barriers were 0.20 eV off (root mean square, and 0.64 at worst), and the change from one channel to another 0.13 eV off, while three monolayer transistors' electron barriers (Xing et al. and Liu et al.) were 0.16 to 0.63 eV under the calculated ones. The change from one contact to another is much less sure: in those spectra it was 0.23 eV off, no better than predicting no change (0.20), and in devices, mostly of thicker flakes that were calculated as one sheet, it was 0.34 eV off against 0.42, a gain that rests on one laboratory's series, with only 5 of 14 large calculated changes measured at half their size or more. One more measured contact gave no result, as its relaxation didn't settle. A later comparison, with one spectrum each of MoSSe, WSSe, PtTe₂, phosphorene, arsenene and PbI₂ (such as that of Sakano et al.), was worse: their hole barriers were 0.38 eV off (0.73 for phosphorene), and a change of channel 0.41 eV, against 0.73 for predicting none. Beyond those, only the dichalcogenides of Mo and W, PtSe₂, InSe and GaSe were compared. The other properties, the metallic compounds and most of the other contacts weren't.", "properties": {"electron barrier": {"bar": "missed, with an error of 0.23 eV in a change of contact in spectra, against 0.20 for predicting no change, though it met the bar in devices and, over all the spectra, for a change of channel", "least_change_taken_as_resolved": "0.45 eV"}, "hole barrier": {"bar": "missed, with an error of 0.23 eV in a change of contact in spectra, against 0.20 for predicting no change, though it met the bar in devices and, over all the spectra, for a change of channel", "least_change_taken_as_resolved": "0.45 eV"}}, "failed": {"a barrier's change between two contacts, against spectra": "an error in a change of 0.23 eV, against a bar of 0.40 and 0.20 for predicting no change, though it beat that against devices"}}, "limits": "This is an ideal, clean and static contact to an undoped sheet, unlike a metal that is evaporated straight onto one. The free sheet's edges are moved rigidly, which leaves out the contact's screening of the gap and the mixing of their states. Barriers read from transistors can be far lower. Only pure Fe, Co and Ni have spin, and no charge density wave is looked for, though a contact's free top layer can relax into one. A thin slab's work function and the change in its vacuum level swing with its thickness, and the sheet can settle differently on each slab. Here the two slabs' changes are 0.06 eV apart (1.3% of the work function).", "caution": "Some of these results are doubtful; see the notes after them.", "definitions": "The electron barrier is the sheet's conduction edge less the Fermi level, and the hole barrier the Fermi level less its valence edge. The spacing is between the two facing planes of atoms. The work of separation parts the two without letting either relax.", "free_sheet": {"structure": "buckled honeycomb", "lattice_A": [3.559, 3.559], "ionisation_energy_eV": 5.683, "electron_affinity_eV": 3.578}, "values": {"electron_barrier_eV": 0.958, "hole_barrier_eV": 1.147, "work_function_of_slab_underside_eV": 5.047, "vacuum_level_change_on_adding_sheet_eV": -0.414, "rigid_work_of_separation_J_per_m2": 3.005, "spacing_between_outer_planes_A": 2.011}, "cells": [{"contact_thickness": "6 planes", "contact_strains": [0.0052, -0.0151], "area_A2": 164.58, "weight": 0.5, "values": {"electron_barrier_eV": 0.944, "hole_barrier_eV": 1.16, "work_function_of_slab_underside_eV": 5.064, "vacuum_level_change_on_adding_sheet_eV": -0.446, "rigid_work_of_separation_J_per_m2": 3.032, "spacing_between_outer_planes_A": 2.021}, "largest_force_eV_per_A": 0.032, "structure_from_learned_potential": {"cell_A": [[-10.678, 0.0, 0.0], [5.339, -15.413, 0.0], [0.0, 0.0, 24.679]], "symbols": ["As", "As", "As", "As", "As", "As", "As", "As", "As", "As", "As", "As", "As", "As", "As", "As", "As", "As", "As", "As", "As", "As", "As", "As", "As", "As", "As", "As", "As", "As", "Ir", "Ir", "Ir", "Ir", "Ir", "Ir", "Ir", "Ir", "Ir", "Ir", "Ir", "Ir", "Ir", "Ir", "Ir", "Ir", "Ir", "Ir", "Ir", "Ir", "Ir", "Ir", "Ir", "Ir", "Ir", "Ir", "Ir", "Ir", "Ir", "Ir", "Ir", "Ir", "Ir", "Ir", "Ir", "Ir", "Ir", "Ir", "Ir", "Ir", "Ir", "Ir", "Ir", "Ir", "Ir", "Ir", "Ir", "Ir", "Ir", "Ir", "Ir", "Ir", "Ir", "Ir", "Ir", "Ir", "Ir", "Ir", "Ir", "Ir", "Ir", "Ir", "Ir", "Ir", "Ir", "Ir", "Ir", "Ir", "Ir", "Ir", "Ir", "Ir", "Ir", "Ir", "Ir", "Ir", "Ir", "Ir", "Ir", "Ir", "Ir", "Ir", "Ir", "Ir", "Ir", "Ir", "Ir", "Ir", "Ir", "Ir", "Ir", "Ir", "Ir", "Ir", "Ir", "Ir"], "positions_A": [[-8.768, -16.433, 15.915], [-7.102, -15.915, 17.679], [-10.739, -13.397, 15.537], [-8.939, -12.728, 17.088], [-12.678, -10.635, 15.784], [-10.766, -9.568, 16.981], [-14.102, -7.282, 15.856], [-12.464, -6.099, 17.272], [-5.34, -16.051, 15.981], [-3.618, -15.736, 17.647], [-7.549, -13.458, 15.106], [-5.375, -12.598, 15.907], [-8.855, -10.652, 15.734], [-7.106, -9.462, 17.056], [-10.779, -7.337, 15.928], [-9.082, -6.136, 17.236], [-12.671, -4.045, 15.895], [-11.11, -2.648, 17.288], [-2.043, -16.367, 15.888], [-0.047, -15.489, 17.048], [-3.221, -13.451, 15.066], [-1.88, -12.745, 17.095], [-5.4, -9.615, 15.238], [-3.722, -9.41, 17.085], [-7.423, -7.316, 15.879], [-5.434, -6.325, 16.988], [-9.153, -4.201, 15.635], [-7.518, -3.067, 17.112], [-5.568, -4.119, 15.893], [-3.829, -3.107, 17.264], [2.678, -7.678, 13.605], [2.648, -11.576, 13.626], [-0.013, -0.076, 13.637], [0.045, -3.878, 13.634], [-0.01, -7.669, 13.611], [-0.008, -11.618, 13.612], [-2.71, -0.036, 13.77], [-2.627, -3.872, 13.605], [-2.696, -7.671, 13.61], [-2.66, -11.549, 13.63], [-5.348, 0.049, 13.585], [-5.321, -3.861, 13.596], [-5.35, -7.766, 13.617], [-5.352, -11.463, 13.719], [-7.99, -0.019, 13.743], [-7.963, -3.895, 13.582], [-6.656, -5.79, 12.307], [-6.697, -9.633, 12.282], [-4.019, -13.485, 12.312], [-9.333, -1.934, 12.33], [1.343, -5.784, 12.297], [1.322, -9.619, 12.324], [4.008, -13.494, 12.316], [-1.338, -1.937, 12.336], [-1.337, -5.774, 12.306], [-1.329, -9.614, 12.322], [1.334, -13.496, 12.27], [-4.002, -1.93, 12.332], [-4.008, -5.778, 12.316], [-3.992, -9.63, 12.284], [-1.342, -13.488, 12.27], [-6.67, -1.926, 12.331], [-5.339, -3.853, 10.97], [-5.339, -7.706, 10.97], [-2.67, -11.56, 10.97], [-8.009, 0.0, 10.97], [-8.009, -3.853, 10.97], [2.67, -7.706, 10.97], [-5.339, -11.56, 10.97], [0.0, 0.0, 10.97], [0.0, -3.853, 10.97], [0.0, -7.706, 10.97], [2.67, -11.56, 10.97], [-2.67, 0.0, 10.97], [-2.67, -3.853, 10.97], [-2.67, -7.706, 10.97], [0.0, -11.56, 10.97], [-5.339, 0.0, 10.97], [-4.004, -1.927, 9.589], [-4.004, -5.78, 9.589], [-1.335, -9.633, 9.589], [-1.335, -13.486, 9.589], [-6.674, -1.927, 9.589], [-6.674, -5.78, 9.589], [-4.004, -9.633, 9.589], [-4.004, -13.486, 9.589], [-9.344, -1.927, 9.589], [1.335, -5.78, 9.589], [-6.674, -9.633, 9.589], [4.004, -13.486, 9.589], [-1.335, -1.927, 9.589], [-1.335, -5.78, 9.589], [1.335, -9.633, 9.589], [1.335, -13.486, 9.589], [-2.67, 0.0, 8.185], [-2.67, -3.853, 8.185], [0.0, -7.706, 8.185], [0.0, -11.56, 8.185], [-5.339, 0.0, 8.185], [-5.339, -3.853, 8.185], [-2.67, -7.706, 8.185], [-2.67, -11.56, 8.185], [-8.009, 0.0, 8.185], [-8.009, -3.853, 8.185], [-5.339, -7.706, 8.185], [-5.339, -11.56, 8.185], [0.0, 0.0, 8.185], [0.0, -3.853, 8.185], [2.67, -7.706, 8.185], [2.67, -11.56, 8.185], [4.004, -13.486, 7.0], [-1.335, -1.927, 7.0], [1.335, -5.78, 7.0], [1.335, -9.633, 7.0], [1.335, -13.486, 7.0], [-4.004, -1.927, 7.0], [-1.335, -5.78, 7.0], [-1.335, -9.633, 7.0], [-1.335, -13.486, 7.0], [-6.674, -1.927, 7.0], [-4.004, -5.78, 7.0], [-4.004, -9.633, 7.0], [-4.004, -13.486, 7.0], [-9.344, -1.927, 7.0], [-6.674, -5.78, 7.0], [-6.674, -9.633, 7.0]]}, "structure_after_dft": {"cell_A": [[-10.678, 0.0, 0.0], [5.339, -15.413, 0.0], [0.0, 0.0, 24.679]], "symbols": ["As", "As", "As", "As", "As", "As", "As", "As", "As", "As", "As", "As", "As", "As", "As", "As", "As", "As", "As", "As", "As", "As", "As", "As", "As", "As", "As", "As", "As", "As", "Ir", "Ir", "Ir", "Ir", "Ir", "Ir", "Ir", "Ir", "Ir", "Ir", "Ir", "Ir", "Ir", "Ir", "Ir", "Ir", "Ir", "Ir", "Ir", "Ir", "Ir", "Ir", "Ir", "Ir", "Ir", "Ir", "Ir", "Ir", "Ir", "Ir", "Ir", "Ir", "Ir", "Ir", "Ir", "Ir", "Ir", "Ir", "Ir", "Ir", "Ir", "Ir", "Ir", "Ir", "Ir", "Ir", "Ir", "Ir", "Ir", "Ir", "Ir", "Ir", "Ir", "Ir", "Ir", "Ir", "Ir", "Ir", "Ir", "Ir", "Ir", "Ir", "Ir", "Ir", "Ir", "Ir", "Ir", "Ir", "Ir", "Ir", "Ir", "Ir", "Ir", "Ir", "Ir", "Ir", "Ir", "Ir", "Ir", "Ir", "Ir", "Ir", "Ir", "Ir", "Ir", "Ir", "Ir", "Ir", "Ir", "Ir", "Ir", "Ir", "Ir", "Ir", "Ir", "Ir"], "positions_A": [[-8.798, -16.494, 15.864], [-7.158, -15.96, 17.653], [-10.801, -13.422, 15.354], [-9.059, -12.833, 16.987], [-12.78, -10.678, 15.852], [-10.959, -9.569, 17.097], [-14.209, -7.352, 15.808], [-12.544, -6.153, 17.227], [-5.353, -16.031, 15.989], [-3.602, -15.566, 17.603], [-7.539, -13.454, 15.062], [-5.404, -12.601, 15.922], [-9.146, -10.737, 15.632], [-7.289, -9.553, 16.946], [-10.865, -7.41, 15.92], [-9.177, -6.165, 17.218], [-12.75, -4.076, 15.876], [-11.122, -2.681, 17.186], [-2.09, -16.413, 15.886], [-0.079, -15.582, 17.015], [-3.326, -13.459, 14.938], [-1.907, -12.916, 17.012], [-5.506, -9.649, 15.211], [-3.861, -9.466, 17.085], [-7.521, -7.354, 15.876], [-5.523, -6.339, 16.966], [-9.215, -4.246, 15.59], [-7.531, -3.117, 17.073], [-5.614, -4.134, 15.875], [-3.882, -3.124, 17.264], [2.666, -7.657, 13.59], [2.671, -11.593, 13.589], [-0.022, -0.093, 13.631], [0.021, -3.889, 13.626], [-0.017, -7.657, 13.589], [0.016, -11.563, 13.653], [-2.697, -0.054, 13.736], [-2.642, -3.878, 13.594], [-2.691, -7.669, 13.602], [-2.64, -11.514, 13.611], [-5.355, 0.068, 13.636], [-5.339, -3.864, 13.576], [-5.354, -7.766, 13.638], [-5.353, -11.479, 13.687], [-8.01, -0.068, 13.708], [-7.983, -3.892, 13.582], [-6.664, -5.793, 12.295], [-6.684, -9.629, 12.284], [-4.014, -13.484, 12.317], [-9.343, -1.936, 12.311], [1.338, -5.78, 12.282], [1.325, -9.623, 12.319], [4.008, -13.5, 12.303], [-1.34, -1.936, 12.325], [-1.339, -5.778, 12.296], [-1.325, -9.617, 12.322], [1.332, -13.487, 12.279], [-4.009, -1.924, 12.327], [-4.006, -5.785, 12.305], [-3.998, -9.625, 12.288], [-1.332, -13.476, 12.283], [-6.674, -1.926, 12.328], [-5.339, -3.853, 10.971], [-5.339, -7.706, 10.971], [-2.67, -11.56, 10.971], [-8.009, 0.0, 10.971], [-8.009, -3.853, 10.971], [2.67, -7.706, 10.971], [-5.339, -11.56, 10.971], [0.0, 0.0, 10.971], [0.0, -3.853, 10.971], [0.0, -7.706, 10.971], [2.67, -11.56, 10.971], [-2.67, 0.0, 10.971], [-2.67, -3.853, 10.971], [-2.67, -7.706, 10.971], [0.0, -11.56, 10.971], [-5.339, 0.0, 10.971], [-4.004, -1.927, 9.622], [-4.004, -5.78, 9.622], [-1.335, -9.633, 9.622], [-1.335, -13.486, 9.622], [-6.674, -1.927, 9.622], [-6.674, -5.78, 9.622], [-4.004, -9.633, 9.622], [-4.004, -13.486, 9.622], [-9.344, -1.927, 9.622], [1.335, -5.78, 9.622], [-6.674, -9.633, 9.622], [4.004, -13.486, 9.622], [-1.335, -1.927, 9.622], [-1.335, -5.78, 9.622], [1.335, -9.633, 9.622], [1.335, -13.486, 9.622], [-2.67, 0.0, 8.192], [-2.67, -3.853, 8.192], [0.0, -7.706, 8.192], [0.0, -11.56, 8.192], [-5.339, 0.0, 8.192], [-5.339, -3.853, 8.192], [-2.67, -7.706, 8.192], [-2.67, -11.56, 8.192], [-8.009, 0.0, 8.192], [-8.009, -3.853, 8.192], [-5.339, -7.706, 8.192], [-5.339, -11.56, 8.192], [0.0, 0.0, 8.192], [0.0, -3.853, 8.192], [2.67, -7.706, 8.192], [2.67, -11.56, 8.192], [4.004, -13.486, 7.032], [-1.335, -1.927, 7.032], [1.335, -5.78, 7.032], [1.335, -9.633, 7.032], [1.335, -13.486, 7.032], [-4.004, -1.927, 7.032], [-1.335, -5.78, 7.032], [-1.335, -9.633, 7.032], [-1.335, -13.486, 7.032], [-6.674, -1.927, 7.032], [-4.004, -5.78, 7.032], [-4.004, -9.633, 7.032], [-4.004, -13.486, 7.032], [-9.344, -1.927, 7.032], [-6.674, -5.78, 7.032], [-6.674, -9.633, 7.032]]}}, {"contact_thickness": "7 planes", "contact_strains": [0.0052, -0.0151], "area_A2": 164.58, "weight": 0.5, "values": {"electron_barrier_eV": 0.971, "hole_barrier_eV": 1.134, "work_function_of_slab_underside_eV": 5.031, "vacuum_level_change_on_adding_sheet_eV": -0.381, "rigid_work_of_separation_J_per_m2": 2.977, "spacing_between_outer_planes_A": 2.002}, "largest_force_eV_per_A": 0.016, "structure_from_learned_potential": {"cell_A": [[-10.678, 0.0, 0.0], [5.339, -15.413, 0.0], [0.0, 0.0, 26.059]], "symbols": ["As", "As", "As", "As", "As", "As", "As", "As", "As", "As", "As", "As", "As", "As", "As", "As", "As", "As", "As", "As", "As", "As", "As", "As", "As", "As", "As", "As", "As", "As", "Ir", "Ir", "Ir", "Ir", "Ir", "Ir", "Ir", "Ir", "Ir", "Ir", "Ir", "Ir", "Ir", "Ir", "Ir", "Ir", "Ir", "Ir", "Ir", "Ir", "Ir", "Ir", "Ir", "Ir", "Ir", "Ir", "Ir", "Ir", "Ir", "Ir", "Ir", "Ir", "Ir", "Ir", "Ir", "Ir", "Ir", "Ir", "Ir", "Ir", "Ir", "Ir", "Ir", "Ir", "Ir", "Ir", "Ir", "Ir", "Ir", "Ir", "Ir", "Ir", "Ir", "Ir", "Ir", "Ir", "Ir", "Ir", "Ir", "Ir", "Ir", "Ir", "Ir", "Ir", "Ir", "Ir", "Ir", "Ir", "Ir", "Ir", "Ir", "Ir", "Ir", "Ir", "Ir", "Ir", "Ir", "Ir", "Ir", "Ir", "Ir", "Ir", "Ir", "Ir", "Ir", "Ir", "Ir", "Ir", "Ir", "Ir", "Ir", "Ir", "Ir", "Ir", "Ir", "Ir", "Ir", "Ir", "Ir", "Ir", "Ir", "Ir", "Ir", "Ir", "Ir", "Ir", "Ir", "Ir", "Ir", "Ir", "Ir", "Ir"], "positions_A": [[-4.775, -18.857, 17.248], [-2.79, -17.876, 18.37], [-6.497, -15.736, 17.009], [-4.856, -14.625, 18.502], [-8.015, -12.213, 17.358], [-6.299, -11.89, 19.032], [-10.209, -9.6, 16.485], [-8.041, -8.742, 17.299], [-0.793, -18.842, 17.222], [0.853, -17.659, 18.644], [-2.916, -15.675, 17.269], [-1.169, -14.676, 18.643], [-4.705, -12.51, 17.291], [-2.728, -11.64, 18.493], [-5.895, -9.595, 16.442], [-4.541, -8.873, 18.468], [-8.106, -5.762, 16.605], [-6.435, -5.557, 18.456], [2.542, -18.88, 17.3], [4.243, -17.679, 18.605], [0.666, -15.604, 17.267], [2.233, -14.221, 18.67], [-0.783, -12.574, 17.317], [0.904, -12.066, 19.06], [-2.734, -9.588, 16.923], [-0.94, -8.857, 18.445], [-4.688, -6.762, 17.163], [-2.803, -5.679, 18.38], [-0.946, -6.798, 17.062], [0.84, -5.609, 18.391], [2.659, -7.613, 15.107], [2.658, -11.632, 15.023], [0.043, -0.036, 14.961], [0.001, -3.829, 14.982], [-0.008, -7.736, 14.992], [-0.042, -11.599, 15.182], [-2.636, -0.021, 15.017], [-2.682, -3.822, 14.991], [-2.665, -7.754, 15.008], [-2.676, -11.508, 14.967], [-5.307, -0.011, 14.984], [-5.365, -3.826, 14.992], [-5.326, -7.696, 15.013], [-5.317, -11.579, 15.15], [-7.994, -0.001, 14.976], [-8.023, -3.908, 15.0], [-6.662, -5.778, 13.67], [-6.684, -9.637, 13.705], [-4.0, -13.48, 13.72], [-9.327, -1.937, 13.696], [1.312, -5.781, 13.665], [1.341, -9.654, 13.703], [4.015, -13.491, 13.72], [-1.329, -1.93, 13.686], [-1.347, -5.763, 13.709], [-1.334, -9.644, 13.657], [1.33, -13.494, 13.727], [-4.008, -1.919, 13.697], [-3.997, -5.757, 13.708], [-4.008, -9.63, 13.659], [-1.333, -13.485, 13.722], [-6.679, -1.925, 13.707], [-5.339, -3.853, 12.31], [-5.339, -7.706, 12.31], [-2.67, -11.56, 12.31], [-8.009, 0.0, 12.31], [-8.009, -3.853, 12.31], [2.67, -7.706, 12.31], [-5.339, -11.56, 12.31], [0.0, 0.0, 12.31], [0.0, -3.853, 12.31], [0.0, -7.706, 12.31], [2.67, -11.56, 12.31], [-2.67, 0.0, 12.31], [-2.67, -3.853, 12.31], [-2.67, -7.706, 12.31], [0.0, -11.56, 12.31], [-5.339, 0.0, 12.31], [-4.004, -1.927, 10.97], [-4.004, -5.78, 10.97], [-1.335, -9.633, 10.97], [-1.335, -13.486, 10.97], [-6.674, -1.927, 10.97], [-6.674, -5.78, 10.97], [-4.004, -9.633, 10.97], [-4.004, -13.486, 10.97], [-9.344, -1.927, 10.97], [1.335, -5.78, 10.97], [-6.674, -9.633, 10.97], [4.004, -13.486, 10.97], [-1.335, -1.927, 10.97], [-1.335, -5.78, 10.97], [1.335, -9.633, 10.97], [1.335, -13.486, 10.97], [-2.67, 0.0, 9.602], [-2.67, -3.853, 9.602], [0.0, -7.706, 9.602], [0.0, -11.56, 9.602], [-5.339, 0.0, 9.602], [-5.339, -3.853, 9.602], [-2.67, -7.706, 9.602], [-2.67, -11.56, 9.602], [-8.009, 0.0, 9.602], [-8.009, -3.853, 9.602], [-5.339, -7.706, 9.602], [-5.339, -11.56, 9.602], [0.0, 0.0, 9.602], [0.0, -3.853, 9.602], [2.67, -7.706, 9.602], [2.67, -11.56, 9.602], [4.004, -13.486, 8.214], [-1.335, -1.927, 8.214], [1.335, -5.78, 8.214], [1.335, -9.633, 8.214], [1.335, -13.486, 8.214], [-4.004, -1.927, 8.214], [-1.335, -5.78, 8.214], [-1.335, -9.633, 8.214], [-1.335, -13.486, 8.214], [-6.674, -1.927, 8.214], [-4.004, -5.78, 8.214], [-4.004, -9.633, 8.214], [-4.004, -13.486, 8.214], [-9.344, -1.927, 8.214], [-6.674, -5.78, 8.214], [-6.674, -9.633, 8.214], [-5.339, -11.56, 7.0], [0.0, 0.0, 7.0], [-8.009, -3.853, 7.0], [2.67, -7.706, 7.0], [2.67, -11.56, 7.0], [-2.67, 0.0, 7.0], [0.0, -3.853, 7.0], [0.0, -7.706, 7.0], [0.0, -11.56, 7.0], [-5.339, 0.0, 7.0], [-2.67, -3.853, 7.0], [-2.67, -7.706, 7.0], [-2.67, -11.56, 7.0], [-8.009, 0.0, 7.0], [-5.339, -3.853, 7.0], [-5.339, -7.706, 7.0]]}, "structure_after_dft": {"cell_A": [[-10.678, 0.0, 0.0], [5.339, -15.413, 0.0], [0.0, 0.0, 26.059]], "symbols": ["As", "As", "As", "As", "As", "As", "As", "As", "As", "As", "As", "As", "As", "As", "As", "As", "As", "As", "As", "As", "As", "As", "As", "As", "As", "As", "As", "As", "As", "As", "Ir", "Ir", "Ir", "Ir", "Ir", "Ir", "Ir", "Ir", "Ir", "Ir", "Ir", "Ir", "Ir", "Ir", "Ir", "Ir", "Ir", "Ir", "Ir", "Ir", "Ir", "Ir", "Ir", "Ir", "Ir", "Ir", "Ir", "Ir", "Ir", "Ir", "Ir", "Ir", "Ir", "Ir", "Ir", "Ir", "Ir", "Ir", "Ir", "Ir", "Ir", "Ir", "Ir", "Ir", "Ir", "Ir", "Ir", "Ir", "Ir", "Ir", "Ir", "Ir", "Ir", "Ir", "Ir", "Ir", "Ir", "Ir", "Ir", "Ir", "Ir", "Ir", "Ir", "Ir", "Ir", "Ir", "Ir", "Ir", "Ir", "Ir", "Ir", "Ir", "Ir", "Ir", "Ir", "Ir", "Ir", "Ir", "Ir", "Ir", "Ir", "Ir", "Ir", "Ir", "Ir", "Ir", "Ir", "Ir", "Ir", "Ir", "Ir", "Ir", "Ir", "Ir", "Ir", "Ir", "Ir", "Ir", "Ir", "Ir", "Ir", "Ir", "Ir", "Ir", "Ir", "Ir", "Ir", "Ir", "Ir", "Ir", "Ir", "Ir"], "positions_A": [[-4.883, -18.874, 17.249], [-2.915, -17.869, 18.382], [-6.577, -15.796, 16.951], [-4.889, -14.673, 18.437], [-8.04, -12.188, 17.374], [-6.297, -11.716, 18.996], [-10.225, -9.596, 16.423], [-8.091, -8.771, 17.298], [-0.966, -18.889, 17.132], [0.729, -17.712, 18.575], [-2.973, -15.689, 17.246], [-1.238, -14.681, 18.637], [-4.746, -12.534, 17.296], [-2.776, -11.719, 18.509], [-6.034, -9.613, 16.267], [-4.573, -9.072, 18.366], [-8.213, -5.797, 16.562], [-6.575, -5.582, 18.438], [2.43, -18.947, 17.286], [4.115, -17.711, 18.589], [0.571, -15.627, 17.251], [2.208, -14.26, 18.573], [-0.846, -12.611, 17.27], [0.835, -12.135, 19.042], [-2.817, -9.59, 16.692], [-1.097, -8.986, 18.338], [-4.814, -6.815, 17.223], [-2.992, -5.699, 18.459], [-1.189, -6.877, 16.995], [0.677, -5.677, 18.282], [2.654, -7.634, 15.069], [2.646, -11.644, 15.015], [0.03, -0.017, 14.966], [-0.01, -3.821, 14.968], [0.002, -7.729, 14.963], [-0.031, -11.613, 15.156], [-2.662, -0.024, 15.005], [-2.684, -3.83, 14.97], [-2.663, -7.706, 15.032], [-2.687, -11.509, 15.012], [-5.315, -0.006, 14.969], [-5.342, -3.838, 14.976], [-5.314, -7.662, 14.99], [-5.339, -11.64, 15.116], [-8.003, 0.005, 14.956], [-8.018, -3.896, 15.044], [-6.669, -5.773, 13.666], [-6.685, -9.638, 13.707], [-4.006, -13.481, 13.708], [-9.333, -1.941, 13.688], [1.327, -5.773, 13.665], [1.33, -9.66, 13.692], [4.004, -13.493, 13.693], [-1.328, -1.926, 13.665], [-1.344, -5.762, 13.698], [-1.342, -9.641, 13.66], [1.33, -13.492, 13.709], [-4.009, -1.923, 13.683], [-3.993, -5.755, 13.698], [-3.997, -9.624, 13.664], [-1.339, -13.483, 13.709], [-6.675, -1.933, 13.688], [-5.339, -3.853, 12.313], [-5.339, -7.706, 12.313], [-2.67, -11.56, 12.313], [-8.009, 0.0, 12.313], [-8.009, -3.853, 12.313], [2.67, -7.706, 12.313], [-5.339, -11.56, 12.313], [0.0, 0.0, 12.313], [0.0, -3.853, 12.313], [0.0, -7.706, 12.313], [2.67, -11.56, 12.313], [-2.67, 0.0, 12.313], [-2.67, -3.853, 12.313], [-2.67, -7.706, 12.313], [0.0, -11.56, 12.313], [-5.339, 0.0, 12.313], [-4.004, -1.927, 10.982], [-4.004, -5.78, 10.982], [-1.335, -9.633, 10.982], [-1.335, -13.486, 10.982], [-6.674, -1.927, 10.982], [-6.674, -5.78, 10.982], [-4.004, -9.633, 10.982], [-4.004, -13.486, 10.982], [-9.344, -1.927, 10.982], [1.335, -5.78, 10.982], [-6.674, -9.633, 10.982], [4.004, -13.486, 10.982], [-1.335, -1.927, 10.982], [-1.335, -5.78, 10.982], [1.335, -9.633, 10.982], [1.335, -13.486, 10.982], [-2.67, 0.0, 9.627], [-2.67, -3.853, 9.627], [0.0, -7.706, 9.627], [0.0, -11.56, 9.627], [-5.339, 0.0, 9.627], [-5.339, -3.853, 9.627], [-2.67, -7.706, 9.627], [-2.67, -11.56, 9.627], [-8.009, 0.0, 9.627], [-8.009, -3.853, 9.627], [-5.339, -7.706, 9.627], [-5.339, -11.56, 9.627], [0.0, 0.0, 9.627], [0.0, -3.853, 9.627], [2.67, -7.706, 9.627], [2.67, -11.56, 9.627], [4.004, -13.486, 8.232], [-1.335, -1.927, 8.232], [1.335, -5.78, 8.232], [1.335, -9.633, 8.232], [1.335, -13.486, 8.232], [-4.004, -1.927, 8.232], [-1.335, -5.78, 8.232], [-1.335, -9.633, 8.232], [-1.335, -13.486, 8.232], [-6.674, -1.927, 8.232], [-4.004, -5.78, 8.232], [-4.004, -9.633, 8.232], [-4.004, -13.486, 8.232], [-9.344, -1.927, 8.232], [-6.674, -5.78, 8.232], [-6.674, -9.633, 8.232], [-5.339, -11.56, 7.032], [0.0, 0.0, 7.032], [-8.009, -3.853, 7.032], [2.67, -7.706, 7.032], [2.67, -11.56, 7.032], [-2.67, 0.0, 7.032], [0.0, -3.853, 7.032], [0.0, -7.706, 7.032], [0.0, -11.56, 7.032], [-5.339, 0.0, 7.032], [-2.67, -3.853, 7.032], [-2.67, -7.706, 7.032], [-2.67, -11.56, 7.032], [-8.009, 0.0, 7.032], [-5.339, -3.853, 7.032], [-5.339, -7.706, 7.032]]}}], "notes_on_the_results": {"notes": ["in the first cell, the atoms of the sheet's lowest plane lie from 1.31 to 2.36 Å over the contact's top plane, and the barriers are means over places that differ by up to 0.54 eV", "in the second cell, the atoms of the sheet's lowest plane lie from 1.25 to 2.36 Å over the contact's top plane, and the barriers are means over places that differ by up to 0.52 eV", "a bond in the sheet has changed by over 10%, so the barriers only say where the free sheet's edges would lie"]}, "run_times": ["starting structure from the learned potential PET-MAD, 2 runs (126 to 142 atoms): 161 to 335 s each on 16 vCPUs (AMD EPYC).", "r²SCAN+rVV10 relaxation in our DFT code, 2 runs (126 to 142 atoms): 1,342 to 2,045 s each on 60 vCPUs (AMD EPYC).", "r²SCAN+rVV10 single point in our DFT code, 2 runs (126 to 142 atoms): 259 to 289 s each on 60 vCPUs (AMD EPYC).", "r²SCAN+rVV10 single points on the whole and its two parts in our DFT code, 2 runs (126 to 142 atoms): 340 to 415 s each on 60 vCPUs (AMD EPYC).", "single point in r²SCAN+rVV10, in our DFT code (96 atoms): 154 s on 16 vCPUs (AMD EPYC).", "single point in r²SCAN+rVV10, in our DFT code (112 atoms): 191 s on 32 vCPUs (AMD EPYC)."]}